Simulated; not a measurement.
{"formula": "Na3Tb2DyTe6", "space_group": "C2/m", "property": "band gap", "method": {"name": "HSE06, without phonons or spin–orbit coupling, but for the values that name the coupling", "program": "our DFT code", "known_error": "In our tests on six semiconductors with 4f electrons in the core, HSE06's gap was narrower than the measured one, mostly an edge of absorption, by 0.35 eV on average and by up to 0.6."}, "notes": ["HSE06's band edges were sought on its k-mesh, at points where the ground state's bands lie at or near their edges, and where its own levels pointed to a narrower gap. So a place that symmetry doesn't fix is usually taken from those bands, and is only rough.", "Real 4f levels can lie within the gap, and absorb light below it.", "Coordinates of k are in the reciprocal axes of the conventional cell.", "The remaining notes are on the crystal's structure and ground state.", "Tb and Dy are calculated as trivalent, with their 4f electrons held in the core, so those moments and levels are left out. Their PAW files are pslibrary's, regenerated with an added f projector that was set by agreement with VASP.", "The ground state's values with spin–orbit coupling are our DFT code's without it, plus the changes that VASP finds in r²SCAN, since our DFT code can't add it with our PAW files that hold 4f electrons in the core."], "caution": "The crystal's structure or ground state is in some doubt; see the notes after the results.", "values": {"band_gap_eV": 1.76, "gap_type": "indirect", "valence_top_at": "Γ", "conduction_bottom_at": "zone-boundary point k = (0, 1, 0)", "least_direct_gap_eV": 2.42, "least_direct_gap_at": "near k = (0.01, 0.8, 0)", "band_gap_with_spin_orbit_eV": 1.45, "least_direct_gap_with_spin_orbit_eV": 2.29}, "structure": {"cell": {"a": 7.617, "b": 13.19, "c": 7.848, "beta": 108.87}, "sites": [["Na", "2a", 0, 0, 0], ["Na", "4g", 0, 0.333, 0], ["Tb", "4h", 0, 0.1666, 0.5], ["Dy", "2d", 0, 0.5, 0.5], ["Te", "4i", 0.2465, 0, 0.736], ["Te", "8j", 0.2448, 0.3339, 0.7359]], "relaxed_in": "r²SCAN+rVV10", "starting_structure": "a calculated one from the Alexandria database"}, "ground_state": {"method": "r²SCAN+rVV10", "program": "our DFT code", "energy_above_hull_meV_per_atom": 0, "band_gap_eV": 1.42, "band_gap_with_spin_orbit_eV": 1.11, "magnetic_order_without_4f_moments": "none"}, "notes_on_the_results": {"notes": ["The gap with spin–orbit coupling is HSE06's, less the 0.31 eV that the coupling takes from the gap in VASP's r²SCAN on this structure. That is only an estimate, and may be too wide, since VASP's band edges weren't searched for. The least direct gap with it is estimated in the same way. The coupling can't be added in our DFT code, since our PAW files with 4f electrons in the core are only scalar-relativistic.", "The remaining notes are on the crystal's structure and ground state.", "The ground state's band edges weren't searched for again with spin–orbit coupling, so its gap with that may be too wide."]}, "run_times": {"this_property": ["Our DFT code, HSE06 single point with band energies (12 atoms, 36 k-points, bands at 5 k-points): 4.8 min on 16 vCPUs (Intel Xeon)."]}}